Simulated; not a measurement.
{"formula": "Sr3RhGa3", "space_group": "C2/m", "property": "plasma frequency and Fermi velocity", "method": {"name": "r²SCAN", "program": "The DFT code and BoltzTraP2 26.3.1", "known_error": "In our tests on 28 metals, its plasma frequencies missed the measured ones by 13% in the median and were mostly too high, most of all in the magnets Fe and FeSn, at 1.7 and 2.6 times the measured."}, "notes": ["BoltzTraP2 interpolated the bands from 1178 irreducible k-points. The sums over the Fermi surface are at 300 K, without spin–orbit coupling. The plasma frequency is Drude's, unscreened. All electrons are taken to have one mean free path λ, which isn't calculated. Correlations that make electrons heavier are left out."], "structure": {"cell": {"a": 11.548, "b": 4.621, "c": 15.285, "beta": 112.06}, "sites": [["Sr", "4i", 0.0238, 0, 0.3877], ["Sr", "4i", 0.1029, 0, 0.9228], ["Sr", "4i", 0.2547, 0, 0.2319], ["Rh", "4i", 0.2628, 0, 0.5895], ["Ga", "4i", 0.3318, 0, 0.4531], ["Ga", "4i", 0.4002, 0, 0.9206], ["Ga", "4i", 0.4296, 0, 0.7539]], "relaxed_in": "r²SCAN", "starting_structure": "a calculated one from the Alexandria database"}, "values": {"plasma_frequency_eV": 2.33, "rms_fermi_velocity_1e5_m_per_s": 2.76, "resistivity_times_mean_free_path_1e-16_ohm_m2": 26.8, "lowest_plasma_frequency_eV": 1.43, "highest_plasma_frequency_eV": 3.04, "resistivity_times_mean_free_path_along_best_axis_1e-16_ohm_m2": 16.4, "resistivity_times_mean_free_path_along_worst_axis_1e-16_ohm_m2": 65.6}, "ground_state": {"method": "r²SCAN", "program": "dft", "energy_above_hull_meV_per_atom": 60, "magnetic_order": "none"}, "notes_on_the_results": {"notes": ["The plasma frequency is 3.04 eV along b, 2.24 at 2° from [101] and 1.43 at 19° from [10−1], with a root mean square of 2.33. On their own k-mesh, these sums have 0.74 states per eV and atom at the Fermi level.", "The resistivity times λ is 16.4 × 10⁻¹⁶ Ω m² along b, 27.9 at 20° from the normal to the ab plane and 65.6 at 20° from a, with a harmonic mean of 26.8."]}, "run_times": {"this_property": ["r²SCAN single point with band energies, 7 runs (14 atoms, 144 k-points): from 17 s (bands at 64 k-points) to 74 s (bands at 1,178 k-points) on 16 vCPUs (AMD EPYC), summing to 5.0 min.", "BoltzTraP2, band interpolation and Boltzmann transport, 4 runs (14 atoms): from 2 s (8 bands, 64 irreducible k-points) to 7 s (9 bands, 1,178 irreducible k-points) on 4 vCPUs (Intel Xeon), summing to 16 s.", "Together these used 81 vCPU-minutes."]}}